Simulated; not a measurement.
{"formula": "Sr3Au4Si4", "space_group": "Immm", "property": "Bader charges", "method": {"name": "r²SCAN, with Bader's analysis of the density", "program": "our DFT code", "known_error": "In our tests on over 100 crystals, our DFT code's and VASP's mean charges of an element differed by 0.01 e in the median, and by about 0.3 e at most, in perchlorates, where our DFT code's match a calculation with all the electrons."}, "notes": ["Sites are numbered by element in the order of the structure's list, and are given only where an element's atoms differ by 0.05 e or more.", "A Bader charge is not an oxidation state: in a salt it's usually smaller, and in an alloy it also counts how the atoms share the space.", "Our own script averages the atoms' charges, and gives any maximum of the density on a bond between two like atoms of a non-metal or metalloid to those atoms.", "Electrons between the atoms, as in an electride, count as an atom's unless the density has a maximum there.", "The values leave out spin–orbit coupling."], "values": {"mean_charges_e": {"Sr": 1.43, "Au": -1.08, "Si": 0.01}, "charges_of_unlike_sites_e": {"Au1": -0.88, "Au2": -1.29, "Si1": -0.32, "Si2": 0.34}, "mean_basin_volumes_Å3": {"Sr": 18.6, "Au": 27.1, "Si": 20.1}}, "structure": {"cell": {"a": 4.383, "b": 4.517, "c": 24.735}, "sites": [["Sr", "2a", 0, 0, 0], ["Sr", "4j", 0.5, 0, 0.1477], ["Au", "4i", 0, 0, 0.2493], ["Au", "4j", 0.5, 0, 0.4035], ["Si", "4i", 0, 0, 0.4521], ["Si", "4j", 0.5, 0, 0.3032]], "relaxed_in": "r²SCAN", "starting_structure": "a calculated one from the Alexandria database"}, "ground_state": {"method": "r²SCAN", "program": "our DFT code", "energy_above_hull_meV_per_atom": 21, "magnetic_order": "none"}, "run_times": {"this_property": ["Our DFT code, r²SCAN single point with Bader charges (11 atoms, 432 k-points): 11 s on 16 vCPUs (AMD EPYC)."]}}